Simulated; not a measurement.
{"formula": "SrBi2Nb2O9", "space_group": "Cmc2_1", "property": "band gap", "method": {"name": "HSE06, without phonons or spin–orbit coupling, but for the values that name the coupling", "program": "dft", "known_error": "In our tests on 25 oxides of early transition metals to which it gave 2 to 4 eV, HSE06 missed the measured gap, mostly an edge of absorption, by 0.4 eV on average, and was usually too wide."}, "notes": ["The change that spin–orbit coupling makes to the gap is from HSE06 made self-consistent with it.", "Coordinates of k are in the reciprocal axes of the conventional cell."], "values": {"band_gap_eV": 3.64, "gap_type": "direct", "valence_top_at": "zone-boundary point k = (1, 0, 0)", "conduction_bottom_at": "zone-boundary point k = (1, 0, 0)", "least_direct_gap_eV": 3.64, "band_gap_with_spin_orbit_eV": 3.67, "least_direct_gap_with_spin_orbit_eV": 3.67}, "measured": ["Measured: band gap 3.43 eV (powder, UV-visible absorption edge).", "Measured: band gap 3.43 eV (orthorhombic)."], "structure": {"cell": {"a": 24.981, "b": 5.573, "c": 5.591}, "sites": [["Sr", "4a", 0, 0.25, 0], ["Bi", "8b", 0.1998, 0.2188, 0.078], ["Nb", "8b", 0.0835, 0.2504, 0.4966], ["O", "4a", 0, 0.297, 0.4636], ["O", "8b", 0.0675, 0.0188, 0.7378], ["O", "8b", 0.0847, 0.4754, 0.1987], ["O", "8b", 0.1567, 0.1833, 0.4613], ["O", "8b", 0.2501, 0.479, 0.2829]], "relaxed_in": "r²SCAN", "starting_structure": "a calculated one from the Materials Project"}, "ground_state": {"method": "r²SCAN", "program": "dft", "energy_above_hull_meV_per_atom": 0, "band_gap_eV": 2.82, "band_gap_with_spin_orbit_eV": 2.84, "magnetic_order": "none"}, "run_times": {"this_property": ["HSE06 single point (28 atoms, 36 k-points): 54 s on 16 vCPUs (AMD EPYC).", "HSE06 single point with band energies, 2 runs (28 atoms, bands at 1 k-point): 50 s (15 k-points) and 72 s (36 k-points) on 16 vCPUs (AMD EPYC).", "HSE06+SOC single point with band energies (28 atoms, 15 k-points, bands at 1 k-point): 8.5 min on 8 vCPUs (AMD EPYC).", "Together these used 1.9 vCPU-hours."]}}